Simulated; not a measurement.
{"title": "Later ligand exchange, on hydroxylated hexagonal La₂O₃(0001), with 10.0 OH per nm²: first ZrCl₄ binds at O–H and loses Cl as HCl; and in this step the grafted group loses Cl as HCl to another O–H", "sort": "later ligand exchange", "process": "Steps of this sort occur in a precursor's half-cycle of atomic layer deposition. These molecules and this surface are one of many combinations that were calculated for comparison, and need not be a working process.", "equation": "O–H* + O–ZrCl₃* → (O)₂ZrCl₂* + HCl", "notation": "A star marks what is bound to the surface. The atoms before a grafted atom count the surface's hydrogens that its ligands have taken, and it may be bonded to more.", "surface": "hydroxylated hexagonal La₂O₃(0001), with 10.0 OH per nm², carrying the product of O–H* + ZrCl₄ → O–ZrCl₃* + HCl. Its Zr atom is bonded to one O and two OH of the face's own", "molecules": ["ZrCl₄, zirconium tetrachloride", "HCl, hydrogen chloride"], "series": [{"series": "on several surfaces: first ZrCl₄ binds at X–H and loses Cl as HCl; and in this step the grafted group loses Cl as HCl to another X–H", "what_changes": "the surface", "here": "hydroxylated hexagonal La₂O₃(0001), with 10.0 OH per nm²"}, {"series": "on hydroxylated hexagonal La₂O₃(0001), with 10.0 OH per nm²: first MCl₄ binds at O–H and loses Cl as HCl; and in this step the grafted group loses Cl as HCl to another O–H", "what_changes": "the central atom M", "here": "Zr"}, {"series": "on hydroxylated hexagonal La₂O₃(0001), with 10.0 OH per nm²: first ZrL₄ binds at O–H and loses L as HL; and in this step the grafted group loses L as HL to another O–H", "what_changes": "the ligand L", "here": "Cl"}, {"series": "on hydroxylated hexagonal La₂O₃(0001), with 10.0 OH per nm²: ZrCl₄ loses one Cl after another, the first as it arrives from the gas", "what_changes": "the number of ligands already lost", "here": 1}], "method": {"slab": "The slab was cut from the bulk crystal, with 2 layers of five planes, of which the lowest is held. Water was split on it, at places that were sought with the learned potential PET-MAD and ranked in r²SCAN+rVV10. Its top layer is an oxyhydroxide, with one OH in twelve buried. Its back is bare and relaxed. The cell has r²SCAN+rVV10's own lattice constants. The ending has many forms. This is the lowest that a search found in this cell, and an adsorbate may bring about a lower one. For this record DFT relaxed all but the 45 held atoms of the slab's 111 (La₃₆ZrH₁₁O₆₀Cl₃), in a periodic cell of 11.79 by 11.79 Å at 120° (1.20 nm²) that is 27.5 Å high.", "dft": "Plane-wave PAW DFT in our DFT code, with a cutoff of 540 eV (around which the plane waves fade out), the Γ point alone, Gaussian smearing of 0.01 eV and a dipole correction. Each gas is one molecule in a box, at the same cutoff. Structures were converged on r²SCAN+rVV10's own forces, to 0.03 eV/Å unless a doubt says otherwise, by our optimiser, in which a learned potential only chooses the next point. Each energy is then a single point with a search for lower electronic states, magnetic ones included. The values in HSE06-D3(BJ), rev-vdW-DF2, RPBE and ωB97M-V are such single points on r²SCAN+rVV10's structures, and not those methods' own minima or saddles. RPBE has no dispersion term, so can put a state that dispersion binds, as it does a large adsorbed molecule, far too high.", "search": "Paths were searched with the potential PET-MAD (PET-MAD-S 1.6, learned from r²SCAN without spin), with D3(BJ) added. From 27 choices of reacting atoms it relaxed 227 poses with the bonds half made, tried to climb from 35 of them to saddles, and drove the bonds from 20 other starts, and found 21 paths, repeats included. The choices were of these sorts: at an OH bonded to two La and one Zr, with that group's own hydrogen; at an OH bonded to three La, with that group's own hydrogen; at an OH bonded to two La, with that group's own hydrogen; at an OH bonded to two La and one Zr, with the proton of a neighbour, an OH bonded to two La; at an OH bonded to two La and one Zr, with the proton of a neighbour, an OH bonded to three La; at an OH bonded to two La and one Zr, with the proton of a neighbour, an OH bonded to two La and one Zr. A second learned potential made 166 further searches for saddles. 5 of the lowest paths were then tried in DFT. The record gives one that runs downhill from the gas if there is one, and otherwise the lowest, preferring those without side reactions. Each saddle has a negative curvature in DFT, and was followed down on both sides. A lower path, or another reaction altogether, may exist.", "zero_point_terms": "They are harmonic, from the vibrations of 13 atoms at and around the reacting bonds, with all the others held. Each is for r²SCAN+rVV10's own states, and needn't suit a method whose value is between others.", "warnings": "The optimiser's points go through the program's interface for dynamics, which can warn of a trajectory's energy whenever the search jumps to an unrelated structure. A real change of electronic state at a given structure shows against its single point, and is then listed as a doubt."}, "known_errors": ["This sort of step missed our check against measurements. Against 4 measured apparent activation energies, of silanes with silica's OH and of water with Al–CH₃, with zero-point terms added, r²SCAN+rVV10 was off by 0.27 eV on average (31% of their mean size), and too low in 2. On the same structures the error was 0.26 eV (30%) in HSE06-D3(BJ), 0.28 eV (33%) in rev-vdW-DF2, 0.48 eV (56%) in RPBE. Of 5 differences over 0.3 eV between those cases, r²SCAN+rVV10 had the right sign in 3, and was off by 0.45 eV (55%) on average. One reference was measured in supercritical CO₂, and one is our slope through two measured rates. No barrier of a metal precursor, or on a nitride, was checked. As a rough test of energies, one molecule's ligand exchanges in r²SCAN+rVV10 released this share of a whole cycle's measured heat, which includes the film's condensation: 72% for Al₂O₃.", "In 97 random steps of this kind, searched with one potential, a second search with twice the tries found a path more than 0.1 eV lower, or one with no barrier, in 16, where barriers averaged 0.9 eV. Three slower ones hadn't ended, and neither search can find a mechanism that wasn't among its routes.", "On our structures, mostly of non-metals, VASP's single points repeated 133 of r²SCAN+rVV10's barriers to 0.008 eV on average (1% of their mean size), and 159 reaction energies to 0.012 eV (1%). A finer k-mesh moved such values by under 0.01 eV on average (under 1%), and by 0.17 eV at most.", "Energies are electronic ones, extrapolated to no smearing, with no zero-point, thermal or entropy terms and no spin–orbit coupling. They hold for this slab and coverage, and the slab's size wasn't varied for this case."], "doubts": ["Some of these results are doubtful; see the notes after them."], "reacting_bonds": {"site_and_mechanism": "at an OH bonded to two La, with that group's own hydrogen", "bonds_to_form": ["H104–Cl110", "Zr108–O101"], "bonds_to_break": ["O101–H104"], "bonds_free_to_break_or_stay": ["Zr108–Cl110"]}, "outcome": "Two saddles were found on the path. The path's largest rise is from the surface before the step to the products apart.", "values": [{"quantity": "barrier"}, {"quantity": "reverse barrier, out of an earlier well"}, {"quantity": "largest rise", "definition": "Each method's own largest rise from one state to a later one, between the reactants and the products, among the states that it calculated. In r²SCAN+rVV10 it's from the surface before the step to the products apart.", "eV": {"r²SCAN+rVV10": 2.41, "HSE06-D3(BJ)": 2.4, "rev-vdW-DF2": 2.13, "RPBE": 1.61, "ωB97M-V": 2.46}, "agreement": "The slab's 4 methods with dispersion span 0.33 eV, or 14% of r²SCAN+rVV10's value.", "zero_point_term_to_add_eV": {"r²SCAN+rVV10": -0.16}}, {"quantity": "reaction energy", "definition": "The energy of the products apart less that of the surface before the step. It's negative where the step releases energy. The surface after was relaxed from this path's end, and may not be in its lowest form.", "eV": {"r²SCAN+rVV10": 2.41, "HSE06-D3(BJ)": 2.4, "rev-vdW-DF2": 2.13, "RPBE": 1.61, "ωB97M-V": 2.46}, "agreement": "The slab's 4 methods with dispersion agree on the sign, and span 0.33 eV, or 14% of r²SCAN+rVV10's value. RPBE, without dispersion, has the same sign as r²SCAN+rVV10.", "zero_point_term_to_add_eV": {"r²SCAN+rVV10": -0.16}}, {"quantity": "reaction energy to the lowest product found", "definition": "The same equation's energy, to the lowest product of a separate search over sites and conformers, which a learned potential proposed and DFT relaxed. No path to that product was calculated. This case's series take this value. Its route or site, before it relaxed: at an OH bonded to three La, with that group's own hydrogen.", "eV": {"r²SCAN+rVV10": 1.84, "HSE06-D3(BJ)": 1.8, "rev-vdW-DF2": 1.64, "RPBE": 1.2, "ωB97M-V": 1.87}, "agreement": "The slab's 4 methods with dispersion agree on the sign, and span 0.23 eV, or 13% of r²SCAN+rVV10's value. RPBE, without dispersion, has the same sign as r²SCAN+rVV10."}, {"quantity": "reaction energy before anything leaves", "definition": "The energy of the path's end less that of the surface before the step.", "eV": {"r²SCAN+rVV10": 1.5, "HSE06-D3(BJ)": 1.51, "rev-vdW-DF2": 1.31, "RPBE": 1.25, "ωB97M-V": 1.72}, "agreement": "The slab's 4 methods with dispersion agree on the sign, and span 0.41 eV, or 27% of r²SCAN+rVV10's value. RPBE, without dispersion, has the same sign as r²SCAN+rVV10.", "zero_point_term_to_add_eV": {"r²SCAN+rVV10": -0.15}}, {"quantity": "desorption energy of what leaves", "definition": "The energy of the products apart less that of the path's end. It includes the surface's relaxation afterwards, and no barrier to it was searched for.", "eV": {"r²SCAN+rVV10": 0.91, "HSE06-D3(BJ)": 0.89, "rev-vdW-DF2": 0.82, "RPBE": 0.36, "ωB97M-V": 0.75}, "agreement": "The slab's 4 methods with dispersion agree on the sign, and span 0.16 eV, or 18% of r²SCAN+rVV10's value. RPBE, without dispersion, has the same sign as r²SCAN+rVV10.", "zero_point_term_to_add_eV": {"r²SCAN+rVV10": -0.01}}], "notes": ["Where two minima follow each other on the path, the saddle between them wasn't located. They can differ in conformation or in bonding."], "states": {"about": "All of these are r²SCAN+rVV10's, unless a key names another method. An atom's number is its place in the cell, and a bonded neighbour is any atom within about 1.3 times the sum of the covalent radii, which at a saddle can be a mere contact. Energies count from the surface before the step, with any arriving gas far away. An imaginary wavenumber is from DFT's curvature along a direction that the optimiser's model gave, so its size is a lower limit. Stiff vibrations are the harmonic ones above 1300 cm⁻¹, of the atoms around the reacting bonds alone. A slab's gap and edges are those of the whole thin slab at its k-points, surface states and underside included, so they aren't the material's own. Where a molecule has no bound empty level, its LUMO is a state of its box. The dipole is the whole cell's, and is positive where its positive end is on top.", "in_order": [{"state": "the surface before the step", "is": "a minimum", "energy_eV": 0.0, "lengths_Å": {"H104–Cl110": 4.7, "Zr108–O101": 4.86, "O101–H104": 0.96, "Zr108–Cl110": 2.49}, "stiff_vibrations_per_cm": [3645, 3718, 3850], "bonded_neighbours_Å": {"O101": "H104 0.96, La78 2.43, La80 2.51", "H104": "O101 0.96", "Cl110": "Zr108 2.49"}, "bader_charges_e": {"O101": -1.3, "H104": 0.55, "Zr108": 2.55, "Cl110": -0.73}, "gap_eV": {"r²SCAN+rVV10": 3.79, "HSE06-D3(BJ)": 4.81}, "band_edges_from_the_vacuum_eV": {"r²SCAN+rVV10": {"highest_filled": -6.34, "lowest_empty": -2.55}, "HSE06-D3(BJ)": {"highest_filled": -6.97, "lowest_empty": -2.16}}, "dipole_e_Å": -0.47}, {"state": "the path's start", "is": "a minimum", "energy_eV": 0.0, "lengths_Å": {"H104–Cl110": 4.68, "Zr108–O101": 4.86, "O101–H104": 0.96, "Zr108–Cl110": 2.49}}, {"state": "saddle 1", "is": "a saddle", "energy_eV": 1.48, "lengths_Å": {"H104–Cl110": 2.39, "Zr108–O101": 2.51, "O101–H104": 0.97, "Zr108–Cl110": 2.51}, "angles_deg": {"O101–H104–Cl110": 118, "Zr108–Cl110–H104": 70, "H104–O101–Zr108": 98, "Cl110–Zr108–O101": 73}, "imaginary_wavenumber_per_cm": 38, "stiff_vibrations_per_cm": [1626, 3394, 3677, 3766], "bonded_neighbours_Å": {"O101": "H104 0.97, H96 0.98, Zr108 2.51", "H104": "O101 0.97", "Cl110": "Zr108 2.51"}, "bader_charges_e": {"O101": -1.24, "H104": 0.61, "Zr108": 2.53, "Cl110": -0.73}, "gap_eV": {"r²SCAN+rVV10": 4.0, "HSE06-D3(BJ)": 4.98}, "dipole_e_Å": -0.52, "other_bonds_since_the_reactants": "La75–Cl109 and H96–O101 formed, and La78–O101, La80–O101 and O93–H96 parted"}, {"state": "intermediate 1", "is": "a minimum", "energy_eV": 1.29, "lengths_Å": {"H104–Cl110": 3.34, "Zr108–O101": 2.42, "O101–H104": 0.96, "Zr108–Cl110": 2.5}, "other_bonds_since_the_reactants": "O65–La75, La75–Cl109, La76–Cl109 and H96–O101 formed, and La75–O91, La78–O101, La80–O101, O93–H96 and Zr108–Cl109 parted"}, {"state": "intermediate 2", "is": "a minimum", "energy_eV": 0.73, "lengths_Å": {"H104–Cl110": 2.43, "Zr108–O101": 2.35, "O101–H104": 0.98, "Zr108–Cl110": 4.53}, "stiff_vibrations_per_cm": [1642, 3404, 3580, 3681], "bonded_neighbours_Å": {"O101": "H96 0.97, H104 0.98, Zr108 2.35", "H104": "O101 0.98", "Cl110": "La79 3.06"}, "bader_charges_e": {"O101": -1.22, "H104": 0.62, "Zr108": 2.52, "Cl110": -0.78}, "gap_eV": {"r²SCAN+rVV10": 4.16, "HSE06-D3(BJ)": 5.21}, "dipole_e_Å": -0.51}, {"state": "saddle 2", "is": "a saddle", "energy_eV": 1.88, "lengths_Å": {"H104–Cl110": 1.31, "Zr108–O101": 2.06, "O101–H104": 2.29, "Zr108–Cl110": 4.47}, "angles_deg": {"O101–H104–Cl110": 151, "Zr108–Cl110–H104": 22, "H104–O101–Zr108": 99, "Cl110–Zr108–O101": 49}, "imaginary_wavenumber_per_cm": 202, "stiff_vibrations_per_cm": [2606, 3692, 3884], "bonded_neighbours_Å": {"O101": "H96 0.96, Zr108 2.06", "H104": "Cl110 1.31", "Cl110": "H104 1.31, La79 3.44"}, "bader_charges_e": {"O101": -1.29, "H104": 0.39, "Zr108": 2.56, "Cl110": -0.41}, "gap_eV": {"r²SCAN+rVV10": 4.14, "HSE06-D3(BJ)": 5.12}, "dipole_e_Å": -0.26, "other_bonds_since_the_reactants": "La79–Cl110 and H96–O101 formed, and La78–O101, La80–O101 and O93–H96 parted"}, {"state": "the path's end", "is": "a minimum", "energy_eV": 1.5, "lengths_Å": {"H104–Cl110": 1.46, "Zr108–O101": 1.98, "O101–H104": 3.82, "Zr108–Cl110": 4.79}, "stiff_vibrations_per_cm": [3763, 3914], "bonded_neighbours_Å": {"O101": "H96 0.96, Zr108 1.98", "H104": "Cl110 1.46, Cl111 1.69", "Cl110": "H104 1.46, La79 3.17"}, "bader_charges_e": {"O101": -1.26, "H104": 0.41, "Zr108": 2.56, "Cl110": -0.57}, "gap_eV": {"r²SCAN+rVV10": 4.12, "HSE06-D3(BJ)": 5.14}, "dipole_e_Å": -0.32, "other_bonds_since_the_reactants": "La79–Cl110, H96–O101 and H104–Cl111 formed, and La78–O101, La80–O101 and O93–H96 parted"}, {"state": "the surface after the step", "is": "a minimum", "lengths_Å": {"Zr108–O101": 1.98}, "stiff_vibrations_per_cm": [3758, 3911], "bonded_neighbours_Å": {"O101": "H96 0.96, Zr108 1.98"}, "bader_charges_e": {"O101": -1.26, "Zr108": 2.57}, "gap_eV": {"r²SCAN+rVV10": 4.11, "HSE06-D3(BJ)": 5.01}, "band_edges_from_the_vacuum_eV": {"r²SCAN+rVV10": {"highest_filled": -6.01, "lowest_empty": -1.91}, "HSE06-D3(BJ)": {"highest_filled": -6.68, "lowest_empty": -1.66}}, "dipole_e_Å": -0.28, "other_bonds_since_the_reactants": "H96–O101 formed, and La78–O101, La80–O101 and O93–H96 parted"}, {"state": "the leaving gas", "is": "a molecule of HCl", "lengths_Å": {"H104–Cl110": 1.28}, "stiff_vibrations_per_cm": [2975], "bonded_neighbours_Å": {"H104": "Cl110 1.28", "Cl110": "H104 1.28"}, "bader_charges_e": {"H104": 0.29, "Cl110": -0.29}, "homo_lumo_gap_eV": {"r²SCAN+rVV10": 7.77, "HSE06-D3(BJ)": 8.29}}]}, "structures": {"about": "Positions in Å of the reacting groups and the atoms that hold them, with the vacuum along +z. The slab is periodic in its plane, so two bonded atoms may be printed a cell apart. The minima and saddles are r²SCAN+rVV10's."}, "notes_on_the_results": {"doubts": ["By intermediate 1, O65–La75 formed, and La75–O91, O93–H96 and Zr108–Cl109 parted too. The equation doesn't show that, and the energies include it.", "Another proposed path, which might be lower, came to nothing in DFT. It reacted in another way first.", "Its energies include any strain of that, and may be far lower at a closer pair.", "This path's product lies 0.6 eV above the lowest that was found in r²SCAN+rVV10, so the rise to it is this path's alone, and the step's may be far lower."]}, "run_times": ["search for the lowest product with the learned potential PET-MAD and D3(BJ), 2 runs (111 to 113 atoms): 396 to 452 s each on 16 vCPUs (AMD EPYC, Intel Xeon).", "first guesses at the step's saddles with the learned potential PET-MAD and D3(BJ), 2 runs (111 to 113 atoms): 436 to 482 s each on 16 vCPUs (AMD EPYC, Intel Xeon).", "relaxations with a learned potential, and not DFT, 2 runs (109 to 111 atoms): 12 to 30 s each on one shared H100.", "checks of the proposed structures with the learned potential PET-MAD and D3(BJ), 3 runs (111 to 113 atoms): 39 to 112 s each on 8 vCPUs (AMD EPYC, Intel Xeon).", "r²SCAN+rVV10 relaxation in our DFT code, with the learned potential PET-MAD choosing the steps, 11 runs (108 to 111 atoms): 40 to 224 s each on 16 vCPUs (AMD EPYC, Intel Xeon).", "r²SCAN+rVV10 single point in our DFT code, with a search for lower electronic states, 18 runs (108 to 111 atoms): 87 to 355 s each on 16 vCPUs (AMD EPYC, Intel Xeon).", "r²SCAN+rVV10 relaxation of a molecule in our DFT code, with the learned potential PET-MAD choosing the steps, 2 runs (2 to 5 atoms): 13 to 16 s each on 8 vCPUs (AMD EPYC).", "r²SCAN+rVV10 single point of a molecule in our DFT code, with a search for lower electronic states, 2 runs (2 to 5 atoms): 14 to 25 s each on 8 vCPUs (AMD EPYC).", "search for the step's paths with the learned potential PET-MAD and D3(BJ) (111 atoms): 4,366 s on 16 vCPUs (Intel Xeon).", "searches for saddles and their ends with a learned potential, and not DFT, 3 runs (111 atoms): 47 to 162 s each on one shared H100.", "turning groups about their bonds, with no energies: 2 s on 4 vCPUs (AMD EPYC).", "r²SCAN+rVV10 search for saddles and their ends in our DFT code, with the learned potential PET-MAD choosing the steps (111 atoms): 1,970 s on 16 vCPUs (AMD EPYC).", "rev-vdW-DF2 single point in our DFT code, with a search for lower electronic states, 3 runs (109 to 111 atoms): 67 to 107 s each on 16 vCPUs (AMD EPYC, Intel Xeon).", "RPBE single point in our DFT code, with a search for lower electronic states, 3 runs (109 to 111 atoms): 44 to 97 s each on 16 vCPUs (AMD EPYC, Intel Xeon).", "HSE06-D3(BJ) single point in our DFT code, with a search for lower electronic states, 3 runs (109 to 111 atoms): 14 to 17 s each on one H100.", "ωB97M-V single point in our DFT code, with a search for lower electronic states, 2 runs (109 to 111 atoms): 31 to 32 s each on one H100.", "rev-vdW-DF2 single point of a molecule in our DFT code, with a search for lower electronic states (2 atoms): 12 s on 8 vCPUs (AMD EPYC).", "RPBE single point of a molecule in our DFT code, with a search for lower electronic states (2 atoms): 6 s on 8 vCPUs (AMD EPYC).", "HSE06-D3(BJ) single point of a molecule in our DFT code, with a search for lower electronic states (2 atoms): 11 s on 8 vCPUs (AMD EPYC).", "ωB97M-V single point of a molecule in our DFT code, with a search for lower electronic states (2 atoms): 31 s on 8 vCPUs (AMD EPYC).", "ωB97M-V single point in our DFT code, with a search for lower electronic states (111 atoms): 1,963 s on 16 vCPUs (Intel Xeon).", "rev-vdW-DF2 single points on 4 structures in our DFT code, with a search for lower electronic states (111 atoms): 281 s on 16 vCPUs (AMD EPYC).", "RPBE single points on 4 structures in our DFT code, with a search for lower electronic states (111 atoms): 324 s on 16 vCPUs (AMD EPYC).", "HSE06-D3(BJ) single points on 4 structures in our DFT code, with a search for lower electronic states (111 atoms): 61 s on one H100.", "ωB97M-V single points on 4 structures in our DFT code, with a search for lower electronic states (111 atoms): 140 s on one H100.", "r²SCAN+rVV10 force constants by finite differences in our DFT code, 6 runs (109 to 111 atoms): 548 to 2,087 s each on 16 vCPUs (AMD EPYC, Intel Xeon).", "r²SCAN+rVV10 force constants by finite differences in our DFT code (2 atoms): 23 s on 8 vCPUs (AMD EPYC)."]}